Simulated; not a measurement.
{"formula": "Ga2O3", "space_group": "C2/m", "property": "a dopant's or impurity's charge states, levels and formation energy", "of": {"defect": "H on O's site", "site": ["O", "4i", 0.4963, 0, 0.7562]}, "series": ["Guests on O's site in Ga2O3 (C2/m)", "H on O's site in different crystals"], "results": {"r²SCAN": {"method": {"name": "r²SCAN supercell at one k-point, searched from several starting structures in PBEsol, corrected for its size, and set against HSE06's band edges, with the energies of the states that are stable or nearly so from a larger supercell of 160 atoms", "program": "VASP 6.6.1 for the supercells and the alignment of the band edges, and our DFT code for the host's permittivities, gap in HSE06 and competing phases, with our own scripts for the search, the relaxations and the size correction", "known_error": "As it's run here, 16 levels of single donors were 0.12 eV from measured ones on average, or 39% of their mean depth. It gave no value for 4 more, which may be the harder ones. The tests of the method as it's run here weren't blind: the calculation, and our rules for which values count, were refined after results on those cases had been seen, though nothing was fitted to them. With earlier builds and no larger supercell, a blind test missed our pass mark on 20 donors, whose depths were 0.15 eV from measured ones on average (75% of the mean depth). Formation energies were checked only for 8 interstitial 3d metals in Si, and were 0.43 eV (16%) from measured ones on average, and mostly too low.", "formation_energies": "They are VASP's, all lowered by 0.10 eV, which is our DFT code's difference from it on single points at a charge of +1, each with its own elements. That is because VASP's PAW files here are lighter."}, "values": {"host_band_gap_in_HSE06_eV": 4.2, "stable_charges": [1, -1], "further_charges_may_be_stable": true, "transition_levels": [{"charges": "+1/-1", "above_valence_band_eV": 4.14, "below_conduction_band_eV": 0.06}], "formation_energy_with_fermi_level_at_valence_band_top_eV": {"+1": -1.59, "-1": 6.69}, "formation_energy_with_fermi_level_in_mid_gap_eV": 0.51, "growth_for_these_energies": {"favours_the_defect": "most", "chemical_potentials_from_elements_at_0_K_eV": {"H": -0.71, "O": -3.37}, "in_equilibrium_with": ["H₂ gas at 1000 K and 1 bar", "solid GaO from our own calculations"]}}, "bader_charges": {"method": "Bader's partition of r²SCAN's density in our DFT code, on VASP's structures and spins, in units of e. They are usually much smaller than formal charges.", "by_the_cell's_charge": {"+1": {"guest": -0.48, "atom_that_it_replaces": -1.33, "nearest_neighbours": [{"element": "Ga", "count": 2, "mean_charge": 1.84, "in_the_perfect_crystal": 1.95}]}, "−1": {"guest": -0.43, "atom_that_it_replaces": -1.33, "nearest_neighbours": [{"element": "Ga", "count": 1, "mean_charge": 1.75, "in_the_perfect_crystal": 2.03}]}}}, "second_code": {"method": "Our DFT code repeated the stable states in r²SCAN as single points on VASP's structures and spins, with its own PAW files and its own energies of the elements. It then searched each for a lower electronic state, with the spin free and the atoms held. The structures, the band edges, any change in a larger supercell and any hydrogen-like estimate are taken from the first calculation, so those aren't checked.", "formation_energy_from_the_elements_in_mid_gap": {"VASP_eV": 3.26, "dft_eV": 3.17, "difference_as_percent": -2.9}, "search_by_charge": {"+1": "It found no state more than 0.05 eV lower.", "−1": "It found no state more than 0.05 eV lower."}}}, "HSE06": {"method": {"name": "HSE06 supercell at one k-point, with the atoms relaxed from where r²SCAN left them after a search in PBEsol, and corrected for its size, with r²SCAN's changes of energy in a larger supercell of 160 atoms", "program": "Our DFT code, after the semilocal runs in VASP 6.6.1, with our own scripts for the search, the relaxations and the size correction", "known_error": "As it's run here, 19 levels of single donors were 0.10 eV from measured ones on average, or 32% of their mean depth. It gave no value for 1 more, which may be the harder ones. The tests of the method as it's run here weren't blind: the calculation, and our rules for which values count, were refined after results on those cases had been seen, though nothing was fitted to them. With an earlier build of VASP, no larger supercell and the atoms held, a blind test missed our pass mark on 20 donors, whose depths were 0.13 eV from measured ones on average (59% of the mean depth)."}, "values": {"host_band_gap_eV": 4.21, "stable_charges": [1, 0], "further_charges_may_be_stable": true, "transition_levels": [{"charges": "+1/0", "above_valence_band_eV": null, "below_conduction_band_eV": null}]}}, "DD-RSH-CAM": {"method": {"name": "DD-RSH-CAM supercell at one k-point, with the atoms relaxed from where r²SCAN left them after a search in PBEsol, and corrected for its size, with r²SCAN's changes of energy in a larger supercell of 160 atoms", "program": "Our DFT code, after the semilocal runs in VASP 6.6.1, with our own scripts for the search, the relaxations and the size correction", "known_error": "As it's run here, 20 levels of single donors were 0.15 eV from measured ones on average, or 50% of their mean depth, and mostly too deep. The tests of the method as it's run here weren't blind: the calculation, and our rules for which values count, were refined after results on those cases had been seen, though nothing was fitted to them. With an earlier build of VASP, no larger supercell and the atoms held, a blind test missed our pass mark on 17 donors, whose depths were 0.19 eV from measured ones on average (79% of the mean depth)."}, "values": {"host_band_gap_eV": 5.72, "stable_charges": null, "transition_levels": [{"charges": "+1/-1", "above_valence_band_eV": null, "below_conduction_band_eV": null}]}}}, "agreement": "The functionals r²SCAN and HSE06 agree that this defect can turn positive (a donor level), but not on whether it can also turn negative (an acceptor level): in r²SCAN it is stable at a charge of +1 and −1; in HSE06 at +1 and 0. A level counts here however deep it is, and needn't dope the crystal. In r²SCAN a state at a disputed charge isn't counted, so that difference may not be real. Further charges may be stable in each. The defect has no settled list of charges in DD-RSH-CAM. No level has a value in two of them. Levels that aren't settled in HSE06 and DD-RSH-CAM are left out of this comparison, and may differ more. These results aren't independent: the hybrids start from r²SCAN's structures and spins, or from each other's, and try no other charge, and r²SCAN takes HSE06's band edges.", "formation_energy_from_the_elements_in_mid_gap": {"about": "The guest comes from its element at 0 K, and any atom that it replaces returns to its own, so no compound limits their chemical potentials. The Fermi level is in the middle of HSE06's gap, and each method has its own lowest charge there. The elements have r²SCAN's structures and magnetic orders in each method, but for weak moments and moves worth under 0.05 eV, and any change that r²SCAN found in a larger supercell is added in each. Unless it's noted otherwise, the r²SCAN and rev-vdW-DF2 values are VASP's, shifted by our DFT code's difference from it on single points in r²SCAN. The HSE06 value comes from the same code and supercells as its levels, with no dispersion forces. The rev-vdW-DF2 value comes from single points in VASP on r²SCAN's structures and spins, at each charge within 0.5 eV of the lowest in r²SCAN. HSE06's and rev-vdW-DF2's formation energies haven't been checked against measurements.", "r²SCAN": {"program": "VASP, shifted towards our DFT code", "charge": 1, "energy_eV": 3.17}, "HSE06": {"program": "our DFT code", "charge": 1, "energy_eV": 2.97, "by_charge_with_fermi_level_at_valence_band_top_eV": {"+1": 0.87}}, "rev-vdW-DF2": {"program": "VASP, shifted towards our DFT code", "charge": 1, "energy_eV": 3.07}, "agreement": {"on_the_sign": "they agree", "spread_eV": 0.2, "spread_as_percent_of_the_mean_size": 7}}, "explaining_quantities": {"about": "These are for the first supercell, and the charges that came out stable, except those whose energy is only an estimate. Each functional relaxes from the last one's structure, and stops once it's predicted to gain under 8 meV more (16 in r²SCAN, after its first step), so distances may be a few hundredths of an Å off its own minimum, or still the last one's. One k-point can split bonds that should be equal, by as much as 6% for a soft centre in a narrow gap, and so a splitting of that size doesn't show a real distortion. A guest's move off its site may be false too. Orbitals are Kohn–Sham ones at the supercell's one k-point, which misses the band edges, and count from that functional's own valence-band top with no correction for the cell's charge, so they aren't transition levels. The nearest atoms needn't all be bonded.", "host_band_edges_on_r²SCAN's_structure_with_the_mean_potentials_aligned": {"r²SCAN": {"valence_band_top_eV": 0.0, "conduction_band_bottom_eV": 3.0}, "HSE06": {"valence_band_top_eV": -0.86, "conduction_band_bottom_eV": 3.34}}, "host_static_permittivity_in_r²SCAN_principal_values": [10.1, 10.5, 12.4], "r²SCAN": {"moments_and_shares": "within VASP's atomic spheres", "nearest_atoms_of_the_replaced_atom_Å": {"Ga": [1.84, 1.84, 1.94]}, "by_charge": {"+1": {"nearest_atoms_Å": {"Ga": [1.72, 1.73, 2.46]}, "guest_off_its_site_Å": 0.31, "largest_move_of_a_host_atom_Å": 0.22, "the_cell's_moment_μB": 0, "highest_filled_orbital": {"eV": -0.06, "percent_on_the_guest": 0}, "lowest_empty_orbital": {"eV": 3.82, "percent_on_the_guest": 1}}, "-1": {"nearest_atoms_Å": {"Ga": [1.5, 2.14, 2.19]}, "guest_off_its_site_Å": 0.64, "largest_move_of_a_host_atom_Å": 0.35, "the_cell's_moment_μB": 0, "highest_filled_orbital": {"eV": 2.2, "percent_on_the_guest": 8}, "lowest_empty_orbital": {"eV": 4.12, "percent_on_the_guest": 1}}}}, "HSE06": {"moments_and_shares": "Hirshfeld's and Voronoi's, in our DFT code", "nearest_atoms_of_the_replaced_atom_Å": {"Ga": [1.84, 1.84, 1.94]}, "by_charge": {"+1": {"nearest_atoms_Å": {"Ga": [1.73, 1.74, 2.48]}, "guest_off_its_site_Å": 0.3, "largest_move_of_a_host_atom_Å": 0.24, "the_cell's_moment_μB": 0, "highest_filled_orbital": {"eV": -0.07, "percent_on_the_guest": 0}, "lowest_empty_orbital": {"eV": 5.05, "percent_on_the_guest": 2}}}}, "DD-RSH-CAM": {"moments_and_shares": "Hirshfeld's and Voronoi's, in our DFT code", "nearest_atoms_of_the_replaced_atom_Å": {"Ga": [1.83, 1.83, 1.94]}, "by_charge": {"+1": {"is_settled": false, "nearest_atoms_Å": {"Ga": [1.74, 1.75, 2.51]}, "guest_off_its_site_Å": 0.32, "largest_move_of_a_host_atom_Å": 0.25, "the_cell's_moment_μB": 0, "highest_filled_orbital": {"eV": -0.08, "percent_on_the_guest": 0}, "lowest_empty_orbital": {"eV": 6.6, "percent_on_the_guest": 2}}, "-1": {"is_settled": false, "nearest_atoms_Å": {"Ga": [1.53, 2.25, 2.27]}, "guest_off_its_site_Å": 0.78, "largest_move_of_a_host_atom_Å": 0.32, "the_cell's_moment_μB": 0, "highest_filled_orbital": {"eV": 3.15, "percent_on_the_guest": 17}, "lowest_empty_orbital": {"eV": 6.91, "percent_on_the_guest": 1}}}}}, "structure": {"host": {"relaxed_in": "r²SCAN", "relaxed_by": "our DFT code", "cell": {"a": 12.256, "b": 3.04, "c": 5.809, "beta": 103.81}, "sites": [["Ga", "4i", 0.0905, 0, 0.2948], ["Ga", "4i", 0.3413, 0, 0.1856], ["O", "4i", 0.1642, 0, 0.6091], ["O", "4i", 0.1733, 0, 0.0635], ["O", "4i", 0.4963, 0, 0.7562]], "starting_structure": "a measured one from the Crystallography Open Database"}, "defect_in_r²SCAN": {"supercell_vectors_Å": [[7.517, 1.52, -5.638], [-6.128, 7.599, -0.002], [4.74, 7.599, 5.643]], "the_16_nearest_atoms_from_the_guest_by_charge_Å": {"+1": [["Ga", -0.79, 1.51, -0.23], ["Ga", -0.79, -1.52, -0.23], ["Ga", 2.42, 0.0, 0.45], ["O", -0.28, 0.01, 2.69], ["O", -1.2, -1.51, -1.99], ["O", -1.2, 1.51, -1.99], ["O", -2.05, -1.5, 1.11], ["O", -2.06, 1.52, 1.11], ["O", 1.04, 0.0, -2.74], ["O", 2.47, -1.48, -0.73], ["O", 2.47, 1.48, -0.73], ["O", 0.26, 2.98, 0.09], ["O", 0.27, -2.99, 0.09], ["O", 2.04, -1.47, 1.79], ["O", 2.04, 1.48, 1.79], ["Ga", -0.84, 0.0, -3.17]], "-1": [["Ga", 1.48, 0.02, 0.19], ["Ga", -1.73, -1.17, -0.45], ["Ga", -1.75, 1.23, -0.47], ["O", 1.2, -1.56, 1.66], ["O", 1.19, 1.59, 1.66], ["O", 1.85, -1.55, -0.98], ["O", 1.84, 1.6, -0.97], ["O", -1.19, 0.01, 2.46], ["O", -0.66, -2.77, -0.15], ["O", 0.13, 0.02, -2.87], ["O", -0.67, 2.82, -0.18], ["Ga", 1.27, -2.96, 0.22], ["Ga", -0.22, -1.52, 2.86], ["Ga", -0.22, 1.53, 2.87], ["Ga", 1.26, 3.01, 0.22], ["Ga", 1.18, -1.5, -2.68]]}}}, "notes": {"on all the methods": ["Charges from +1 to −1 were calculated, in a supercell of 80 atoms whose images lie 9.5 Å apart. There, at one mean-value k-point, away from Γ, VASP relaxed 58 defect structures with PBEsol, and then, with r²SCAN, the best at each charge that the defect held. A relaxation stops, often at its first step in the second functional, once it is predicted to gain under 4 meV more in the first or 8 meV in the second (16 after its first step), and that gain is counted. One that runs out of steps may have up to 50 meV left. The size correction (after Kumagai and Oba) uses a static permittivity of 10.1 to 12.5 by axis. Of the structures in PBEsol, 20 began from random distortions on the reported site, at charges of +1, 0 and −1, and five of these came to no usable end. Where PBEsol left other forms near the best there, the lowest few were relaxed in r²SCAN too. Last, three in PBEsol began from the best structure of a nearby charge. That stage found no clearly lower state that is counted. Each of three sites of O had its own search through the charges. The numbers here are for the site O3, on which the defect costs least in r²SCAN, to within 0.05 eV, at a charge of −1.", "The levels on the other sites are only for information, and are from r²SCAN's energies in the first supercell, counted from HSE06's valence-band top. On O1 it costs 0.17 eV less in mid-gap, and has (+1/0) shallow, about 0.03 eV from the conduction-band bottom by a hydrogen-like model. On O2 it costs 0.03 eV more in mid-gap, and has (+1/0) shallow, about 0.03 eV from the conduction-band bottom by a hydrogen-like model.", "Only the nearest neighbours are listed, so longer bonds may be left out.", "An element's sites are numbered in the order in which the structure lists them.", "Every value leaves out spin–orbit coupling, which in r²SCAN hardly changes the host's gap.", "The host was relaxed with its symmetry kept. On a coarser k-mesh that both codes took, VASP's gap with the supercell's PAW files differs from our DFT code's in HSE06 by −0.022 eV (−0.5%), and in DD-RSH-CAM by −0.020 eV (−0.4%).", "DD-RSH-CAM's share of exact exchange comes from the electronic permittivity in r²SCAN, and wasn't made self-consistent. Fitted to the screening in the random-phase approximation on r²SCAN's bands, its inverse range is 1.48 Å⁻¹.", "The search can still miss a lower structure. In 91 settled defects of a random sample, twelve further random starting structures at each charge that they held lowered the least energy at some Fermi level by over 0.1 eV in 11, in r²SCAN's first supercell. The median of those falls was 0.4 eV (17% of the gap), and the largest 1.9 eV. Counting unstable charges too, 27 of 424 states fell by over 0.1 eV. This record's values include no such further random structures.", "To scale any error here, 0.1 eV is 2.4% of this crystal's gap in HSE06. The tests and other runs of ours that the methods' notes cite mostly used earlier builds of the programs."], "on r²SCAN": ["Aligned by the mean electrostatic potential, HSE06's valence-band top lies 0.86 eV below r²SCAN's, and its conduction-band bottom 0.34 eV above r²SCAN's, whose gap is 3.00 eV with the supercell's settings. Unless it is said below, a deep level stays put while those edges move, so its depth changes by that edge's shift.", "With r²SCAN, VASP also relaxed the states that are stable or nearly so in a larger supercell, of 160 atoms whose images lie 12.2 Å apart, and corrected them likewise. That changed their energies by −0.01 eV at +1 and +0.15 eV at −1. The results include those changes, while the structures are the first cell's. Any other charge takes the change of the nearest one that was repeated. Counting from the valence-band top, the first cell alone gave (+1/−1) unsettled at 4.06 eV.", "The level (+1/−1) is where those two charges cross, but the charge 0 may be stable between them, since the search for a trapped electron found, as its lowest, one that has at most a quarter of its orbital on any one atom, and whose depth this method can't give. The charge of −1 may not be stable at all, since the state at a charge of 0 may lie lower.", "At a charge of +1, it has 2 Ga at 1.73 Å, where O had 3 Ga at 1.84 to 1.94 Å (of which 1 Ga is now 2.46 Å away), and lies 0.3 Å off the site. At a charge of −1, it has 1 Ga at 1.50 Å, where O had 3 Ga at 1.84 to 1.94 Å (of which 2 Ga are now 2.14 to 2.19 Å away), and lies 0.6 Å off the site.", "These further numbers aren't settled. A state at a charge of 0 isn't counted, since a carrier might trap itself more deeply. If it is counted, then by r²SCAN's own states, at +1, 0 and −1, (+1/0) lies 0.26 eV inside the conduction band. At a charge of 0 the search for a trapped electron found one that is bound by 0.15 eV, but only 17% of it lies on its leading atom. The distortion that traps the electron costs 1.91 eV, so that its light would peak at 2.14 eV.", "H₂ and O₂ are taken as no richer than at 1000 K and 1 bar, and all else is at 0 K. With the Fermi level less than 1.59 eV above the valence-band top its energy is below zero, so it would form until it had pushed the Fermi level back.", "The level (+1/−1) lies inside r²SCAN's own conduction band, and would leave the gap if it moved with that edge to HSE06's. The level (+1/−1) lies so near the conduction-band bottom that the charge −1 may not be stable. HSE06 often makes so wide a gap too narrow, by a few tenths of an eV or, in the widest, by over 2 eV, so levels may lie further from one edge or both than is given, and one just inside the true gap may be missed. The edges' error also passes into the formation energies of charged states, and of those with a shallow or localised carrier.", "The chemical potentials rest on energies at 0 K in r²SCAN, by our DFT code, of the elements, the host and any competing phases, each relaxed within its symmetry and searched for lower magnetic states in small cells. Those phases were picked from lists of known and predicted crystals by earlier calculations and learned potentials' estimates, so one may have been missed. Unmeasured cells that seem to be only the host with a little of the guest weren't counted.", "The potentials depend on a compound of which our lists have no measured structure. If it isn't really so stable, the defect would usually cost less.", "Between the charges +1 and −1 this H's Bader charge changes by only 0.05 e, so the carriers that make that difference probably lie mostly on the host's atoms."], "on HSE06": ["Our DFT code then relaxed the perfect cell and three of the defect's structures in HSE06, on the same lattice. The perfect cell's atoms moved by up to 0.02 Å, which gained 0.04 eV, and the defect's structures were given the same moves beforehand. The valence-band top and the gap of 4.21 eV are HSE06's by our DFT code for the crystal's own cell, whose atoms were relaxed likewise, but on a k-mesh and with its symmetry kept. That widened the gap by 0.01 eV.", "At each structure's end our DFT code searched for a lower electronic state, with the net spin free. The atoms were held in that search, so it can miss a state that is lower only once they have moved. For the states that count it found none more than 0.03 eV lower.", "With r²SCAN, VASP also relaxed the states that are stable or nearly so in a larger supercell, of 160 atoms whose images lie 12.2 Å apart, and corrected them likewise. That changed their energies by −0.01 eV at +1 and +0.15 eV at −1. HSE06 wasn't run in that cell, and its energies at those charges are given the same changes. Any other charge takes the change of the nearest one that was repeated.", "As the Fermi level rises through the gap, the defect's charge goes from +1 to 0. (+1/0) isn't settled: at a charge of 0, the search for a trapped electron found, as its lowest, one that has at most a quarter of its orbital on any one atom, and whose depth this method can't give. It isn't known whether the defect can turn negative.", "Counting from the valence-band top, the study from r²SCAN's energies, in HSE06's gap of 4.20 eV on r²SCAN's structure, has (+1/−1) unsettled at 4.14 eV.", "At a charge of +1, it has 2 Ga at 1.74 Å, where O had 3 Ga at 1.83 to 1.94 Å (of which 1 Ga is now 2.48 Å away), and lies 0.3 Å off the site.", "At a charge of −1 it can rearrange, but the best such structure that was found misses being stable by 0.09 eV where it comes nearest: it has 1 Ga at 1.52 Å, where O had 3 Ga at 1.83 to 1.94 Å (of which 2 Ga are now 2.21 Å away), and lies 0.7 Å off the site.", "The defect's own relaxation in HSE06 gained 0.02 eV at +1 and 0.08 eV at −1.", "These further numbers aren't settled. A state at a charge of 0 isn't counted, since a carrier is held only weakly or loosely, and a distortion that wasn't calculated might trap it. If it is counted, then by HSE06's own states, at +1, 0 and −1, (+1/0) lies 0.47 eV inside the conduction band, and the uncounted state at a charge of 0 misses being stable by 0.47 eV.", "HSE06 often makes so wide a gap too narrow, by a few tenths of an eV or, in the widest, by over 2 eV, so levels may lie further from one edge or both than is given, and one just inside the true gap may be missed."], "on DD-RSH-CAM": ["Our DFT code then relaxed the perfect cell and three of the defect's structures in DD-RSH-CAM, on the same lattice. The perfect cell's atoms moved by up to 0.06 Å, which gained 0.19 eV, and the defect's structures were given the same moves beforehand. The valence-band top and the gap of 5.72 eV are DD-RSH-CAM's by our DFT code for the crystal's own cell, whose atoms were relaxed likewise, but on a k-mesh and with its symmetry kept. That widened the gap by 0.04 eV. DD-RSH-CAM's share of exact exchange falls from 100% at short range to 26% at long range, which is the inverse of the crystal's electronic permittivity, and is half way between at 0.3 Å.", "At each structure's end our DFT code searched for a lower electronic state, with the net spin free. The atoms were held in that search, so it can miss a state that is lower only once they have moved. For the states that count it found none more than 0.03 eV lower.", "With r²SCAN, VASP also relaxed the states that are stable or nearly so in a larger supercell, of 160 atoms whose images lie 12.2 Å apart, and corrected them likewise. That changed their energies by −0.01 eV at +1 and +0.15 eV at −1. DD-RSH-CAM wasn't run in that cell, and its energies at those charges are given the same changes. Any other charge takes the change of the nearest one that was repeated.", "As the Fermi level rises through the gap, the defect's charge seems to go from +1 to −1. (+1/−1) isn't settled: at a charge of 0, the search for a trapped electron found, as its lowest, one that has at most a quarter of its orbital on any one atom, and whose depth this method can't give. Whatever that state's energy, the charges +1 and −1 cross 5.43 eV above the valence-band top and 0.30 eV below the conduction-band bottom, so the donor level is at least that deep. The charge of −1 may not be stable at all, since the state at a charge of 0 may lie lower.", "Counting from the valence-band top, the study from r²SCAN's energies, in HSE06's gap of 4.2 eV, has (+1/−1) unsettled at 4.14 eV.", "At a charge of +1, it has 2 Ga at 1.75 Å, where O had 3 Ga at 1.83 to 1.94 Å (of which 1 Ga is now 2.51 Å away), and lies 0.3 Å off the site. At a charge of −1, it has 1 Ga at 1.53 Å, where O had 3 Ga at 1.83 to 1.94 Å (of which 2 Ga are now 2.26 Å away), and lies 0.8 Å off the site.", "The defect's own relaxation in DD-RSH-CAM gained 0.05 eV at +1 and 0.16 eV at −1.", "These further numbers aren't settled. A state at a charge of 0 isn't counted, since a carrier is held only weakly or loosely, and a distortion that wasn't calculated might trap it. If it is counted, then by DD-RSH-CAM's own states, at +1, 0 and −1, (+1/0) lies 0.17 eV inside the conduction band, and the uncounted state at a charge of 0 misses being stable by 0.46 eV.", "In our tests on oxides of Zn, Cd or main-group metals, DD-RSH-CAM's gap was usually wider than the measured one, in nine of them by 0.7 eV on average. So this gap may be too wide, and levels may lie nearer one edge or both than is given."]}, "run_times": ["HSE06 single point, with a search for lower states, in our DFT code (80 atoms): 13 s on one H100.", "HSE06 relaxation, with a search for lower states, in our DFT code (80 atoms): 15 s on one H100.", "HSE06 band edges of the host in our DFT code (10 atoms): 18 s on 16 vCPUs (AMD EPYC).", "HSE06 relaxation of the host's own cell in our DFT code (10 atoms): 97 s on 8 vCPUs (Intel Xeon).", "HSE06 band edges of the host in our DFT code (10 atoms): 29 s on 8 vCPUs (AMD EPYC).", "HSE06 relaxation, with a search for lower states, in our DFT code, 3 runs (80 atoms): 388 to 1,063 s each on 8 vCPUs (AMD EPYC, Intel Xeon).", "DD-RSH-CAM single point, with a search for lower states, in our DFT code (80 atoms): 28 s on one H100.", "DD-RSH-CAM relaxation, with a search for lower states, in our DFT code (80 atoms): 19 s on one H200.", "DD-RSH-CAM band edges of the host in our DFT code (10 atoms): 24 s on 16 vCPUs (AMD EPYC).", "DD-RSH-CAM relaxation of the host's own cell in our DFT code (10 atoms): 240 s on 8 vCPUs (Intel Xeon).", "DD-RSH-CAM band edges of the host in our DFT code (10 atoms): 210 s on 8 vCPUs (Intel Xeon).", "DD-RSH-CAM relaxation, with a search for lower states, in our DFT code, 3 runs (80 atoms): 692 to 2,059 s each on 8 vCPUs (AMD EPYC, Intel Xeon).", "HSE06 single point of a reference in our DFT code, 2 runs (2 atoms): 5 to 10 s each on 8 vCPUs (AMD EPYC).", "r²SCAN single point, with a search for lower states, in our DFT code, 3 runs (80 atoms): 33 to 61 s each on 8 vCPUs (AMD EPYC).", "r²SCAN single point of a reference in our DFT code, 2 runs (2 atoms): 4 to 9 s each on 8 vCPUs (AMD EPYC)."]}